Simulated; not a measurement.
{"formula": "C15H11NO3S", "space_group": "P-1", "property": "spin–orbit splittings at the band edges", "method": {"name": "r²SCAN with spin–orbit coupling", "program": "dft", "known_error": "In our tests on 11 semiconductors with no atom heavier than tellurium, r²SCAN's split-off energies were typically 5% under the measured ones (in Carrier and Wei, arXiv:cond-mat/0403409), while its gaps are usually too narrow, and its spin splittings have had only one test against measurement (Sakano et al., arXiv:1205.3005)."}, "notes": ["The bands, and so the gap, were made self-consistent with spin–orbit coupling, with no atom moved.", "The crystal has an inversion, which with time reversal keeps every level twofold, so no band's spins are split.", "Coordinates of k are in the reciprocal axes of the conventional cell.", "The remaining notes are on the crystal's structure and ground state.", "In a crystal of molecules, the gap in r²SCAN+rVV10 was typically 35 to 45% narrower than by G₀W₀ in our tests."], "values": {"r²SCAN_gap_without_the_coupling_eV": 2.23, "r²SCAN_gap_with_the_coupling_eV": 2.23, "valence_top_at": "zone-boundary point k = (0.5, 0, 0)", "conduction_bottom_at": "zone-boundary point k = (0, 0.5, −0.5)", "valence_spin_splitting_meV": 0, "valence_spin_splitting_coefficient_α_eV_Å": 0, "conduction_spin_splitting_meV": 0, "conduction_spin_splitting_coefficient_α_eV_Å": 0}, "structure": {"cell": {"a": 8.133, "b": 8.409, "c": 11.144, "alpha": 107.06, "beta": 92.95, "gamma": 116.02}, "sites": [["C", "2i", 0.0229, 0.202, 0.3463], ["C", "2i", 0.0708, 0.2362, 0.4772], ["C", "2i", 0.1117, 0.3199, 0.8509], ["C", "2i", 0.1238, 0.4942, 0.8605], ["C", "2i", 0.1434, 0.1789, 0.2672], ["C", "2i", 0.1986, 0.7312, 0.4818], ["C", "2i", 0.2017, 0.2992, 0.9509], ["C", "2i", 0.2272, 0.644, 0.9731], ["C", "2i", 0.2338, 0.2385, 0.5267], ["C", "2i", 0.2661, 0.8425, 0.0106], ["C", "2i", 0.3069, 0.4523, 0.0641], ["C", "2i", 0.3077, 0.1837, 0.3164], ["C", "2i", 0.3169, 0.6237, 0.0731], ["C", "2i", 0.35, 0.2111, 0.4466], ["C", "2i", 0.415, 0.8083, 0.1789], ["H", "2i", 0.0319, 0.199, 0.7639], ["H", "2i", 0.0567, 0.5114, 0.7823], ["H", "2i", 0.1055, 0.8063, 0.6948], ["H", "2i", 0.1075, 0.1552, 0.1662], ["H", "2i", 0.17, 0.6251, 0.527], ["H", "2i", 0.1921, 0.163, 0.9404], ["H", "2i", 0.2548, 0.6966, 0.3971], ["H", "2i", 0.2984, 0.8706, 0.5503], ["H", "2i", 0.2669, 0.2604, 0.6276], ["H", "2i", 0.3795, 0.4373, 0.1409], ["H", "2i", 0.4742, 0.2103, 0.4851], ["O", "2i", 0.0303, 0.7293, 0.4363], ["O", "2i", 0.2179, 0.9175, 0.9491], ["O", "2i", 0.4922, 0.1505, 0.7178], ["N", "2i", 0.3772, 0.9342, 0.1363], ["S", "2i", 0.4703, 0.1704, 0.2202]], "relaxed_in": "r²SCAN+rVV10", "starting_structure": "a measured one from the Crystallography Open Database"}, "ground_state": {"method": "r²SCAN+rVV10", "program": "dft", "energy_above_hull_meV_per_atom": 243, "magnetic_order": "none"}, "notes_on_the_results": {"notes": ["Without the coupling, neither edge is a threefold level that lies clear of the other bands, so no split-off energy is given.", "The remaining notes are on the crystal's structure and ground state.", "Its volume ends 6% smaller than in the measured structure from which it began. The calculation leaves out thermal and zero-point expansion."]}, "run_times": {"this_property": ["r²SCAN single point, 2 runs (62 atoms): 16 s (18 k-points) and 41 s (80 k-points) on 16 vCPUs (Intel Xeon).", "r²SCAN single point with band energies, 2 runs (62 atoms, 18 k-points): 34 s (bands at 95 k-points) and 63 s (bands at 59 k-points) on 16 vCPUs (Intel Xeon).", "r²SCAN+SOC single point with band energies (62 atoms, 18 k-points, with a search for the band edges over many further k-points): 19 s on 16 vCPUs (AMD EPYC).", "Together these used 46 vCPU-minutes."]}}